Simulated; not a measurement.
{"formula": "CsGd2CuSeS3", "space_group": "Cmcm", "property": "electric field gradients and quadrupole couplings", "method": {"name": "r²SCAN+rVV10", "program": "dft", "known_error": "In our tests on 74 crystals, none a known magnet or with a U, 83 quadrupole couplings lay typically 10% from the measured ones, but small ones can be far off, and in four salts with nearly degenerate d orbitals Fe's Mössbauer splittings were mostly 1.6 to 3 times too large."}, "notes": ["The gradients are for atoms at rest. Vzz is the tensor's principal value of largest size. A coupling is the size of eQVzz/h, for the isotope's tabulated quadrupole moment Q (Stone, IAEA, INDC(NDS)-0833, 2021). A site's number counts its element's sites in the structure's order.", "Spin–orbit coupling is left out, which can move the gradients at and beside Gd. In our tests it moved some heavy elements' by next to nothing, and Bi's in Bi₂Se₃ by over half.", "The gradient at Gd is less sure than the known error says: in our tests on three metals, Gd's was 0.4 to 1.6 times the measured one.", "The gradients are those of the magnetic state, whose order, uneven filling of the orbitals or slight distortion can give a site a gradient or an asymmetry that the structure's symmetry forbids. Where it makes a site's atoms differ, the largest is given. An NQR line leaves out the hyperfine field of that order, which would split it.", "The remaining notes are on the crystal's structure and ground state.", "The gap in r²SCAN+rVV10 is typically 20 to 30% too narrow, by our tests.", "r²SCAN+rVV10 can choose the wrong magnetic order, or give one to a crystal that really has none."], "structure": {"cell": {"a": 4.064, "b": 14.26, "c": 13.893}, "sites": [["Cs", "4c", 0, 0.1014, 0.25], ["Gd", "8f", 0, 0.3608, 0.0624], ["Cu", "4c", 0, 0.829, 0.25], ["Se", "4a", 0, 0, 0], ["S", "4c", 0, 0.4129, 0.25], ["S", "8f", 0, 0.2588, 0.6084]], "relaxed_in": "r²SCAN+rVV10", "starting_structure": "a calculated one from the Open Quantum Materials Database"}, "values": {"sites": {"Cs": {"Vzz_1e21_V_per_m2": 5.13, "asymmetry": 0.77, "isotope": "133Cs", "quadrupole_coupling_size_MHz": 0.426, "highest_NQR_line_MHz": 0.085}, "Gd": {"Vzz_1e21_V_per_m2": 3.61, "asymmetry": 0.62, "isotope": "155Gd", "quadrupole_coupling_size_MHz": 111, "highest_NQR_line_MHz": 58.8}, "Cu": {"Vzz_1e21_V_per_m2": -2.69, "asymmetry": 0.31, "Vzz_axis": "along a", "isotope": "63Cu", "quadrupole_coupling_size_MHz": 14.3, "highest_NQR_line_MHz": 7.28}, "Se": {"Vzz_1e21_V_per_m2": -4.09, "asymmetry": 0.46}, "S1": {"Vzz_1e21_V_per_m2": 5.73, "asymmetry": 0.23, "isotope": "33S", "quadrupole_coupling_size_MHz": 9.61, "highest_NQR_line_MHz": 4.85}, "S2": {"Vzz_1e21_V_per_m2": 3.39, "asymmetry": 0.31, "isotope": "33S", "quadrupole_coupling_size_MHz": 5.69, "highest_NQR_line_MHz": 2.89}}}, "ground_state": {"method": "r²SCAN+rVV10", "program": "dft", "energy_above_hull_meV_per_atom": 0, "magnetic_order": "antiferromagnetic"}, "notes_on_the_results": {"notes": ["By Löwdin's projections, Cu's d orbitals hold 9.76 electrons, and dxy + dx²−y² − (dxz + dyz)/2 − dz² is −0.02, with z along the axis of Vzz. These counts move charge from anions to cations, so they compare only between sites with like neighbours, and to about 0.03 electron. A positive imbalance makes Vzz more positive, but uneven p orbitals, which aren't counted, often outweigh it."]}, "run_times": {"this_property": ["r²SCAN+rVV10 single point with electric field gradients (16 atoms, 96 k-points, spin-polarised): 2.2 min on 16 vCPUs (Intel Xeon).", "r²SCAN+rVV10 single point (16 atoms, 96 k-points, spin-polarised): 57 s on 16 vCPUs (AMD EPYC).", "Together these used 50 vCPU-minutes."]}}